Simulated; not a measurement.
{"formula": "La3IrIn3Sn2", "space_group": "P-62m", "property": "electric field gradients and quadrupole couplings", "method": {"name": "r²SCAN", "program": "dft", "known_error": "These runs use's own PAW data, which differ from the ground state's."}, "notes": ["The gradients are for atoms at rest. Vzz is the tensor's principal value of largest size. A coupling is the size of eQVzz/h, for the isotope's tabulated quadrupole moment Q (Stone, IAEA, INDC(NDS)-0833, 2021).", "Spin–orbit coupling is left out, which can move the gradients at and beside Ir, In and Sn. In our tests it moved some heavy elements' by next to nothing, and Bi's in Bi₂Se₃ by over half."], "caution": "Some of these results are doubtful; see the notes after them.", "values": {"sites": {"La": {"Vzz_1e21_V_per_m2": -3.13, "asymmetry": 0.99, "isotope": "139La", "quadrupole_coupling_size_MHz": 15.6, "highest_NQR_line_MHz": 2.99}, "Ir": {"Vzz_1e21_V_per_m2": 7.0, "asymmetry": 0.0, "Vzz_axis": "along c", "isotope": "191Ir", "quadrupole_coupling_size_MHz": 138, "highest_NQR_line_MHz": 69.0}, "In": {"Vzz_1e21_V_per_m2": -14.4, "asymmetry": 0.06, "isotope": "115In", "quadrupole_coupling_size_MHz": 270, "highest_NQR_line_MHz": 44.9}, "Sn": {"Vzz_1e21_V_per_m2": -20.8, "asymmetry": 0.0}}}, "structure": {"cell": {"a": 7.777, "c": 4.609}, "sites": [["La", "3f", 0.389, 0, 0], ["Ir", "1a", 0, 0, 0], ["In", "3g", 0.7718, 0, 0.5], ["Sn", "2d", "1/3", "2/3", 0.5]], "relaxed_in": "r²SCAN", "starting_structure": "a guess, made by putting other elements into another crystal's structure, and relaxing or resizing it with learned potentials"}, "ground_state": {"method": "r²SCAN", "program": "dft", "energy_above_hull_meV_per_atom": 0, "magnetic_order": "none"}, "notes_on_the_results": {"notes": ["By Löwdin's projections in the DFT code, Ir's d orbitals hold 8.03 electrons, and dxy + dx²−y² − (dxz + dyz)/2 − dz² is +0.16, with z along the axis of Vzz. These counts move charge from anions to cations, so they compare only between sites with like neighbours, and to about 0.03 electron. A positive imbalance makes Vzz more positive, but uneven p orbitals, which aren't counted, often outweigh it.", "The gradient at Ir is less sure than the known error says.", "At La, In and Sn, a coarser mesh of k-points may change the gradient by up to a quarter, or by 0.04 × 10²¹ V/m² where it is small.", "Where the asymmetry is near 1, Vzz's sign and axis say little."]}, "run_times": {"this_property": ["r²SCAN single point with electric field gradients (9 atoms, 2,178 k-points): 2.9 min on 4 vCPUs (Intel Xeon).", "r²SCAN single point with electric field gradients on a coarser k-mesh as a check (9 atoms, 896 k-points): 38 s on 4 vCPUs (Intel Xeon).", "r²SCAN single point (9 atoms, 539 k-points): 39 s on 4 vCPUs (AMD EPYC).", "Together these used 17 vCPU-minutes."]}}